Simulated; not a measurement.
{"formula": "Sc5FeZn4", "space_group": "P4/mmm", "property": "relaxed structure and formation energy", "method": {"name": "r²SCAN", "program": "dft", "known_error": "On magnetic metals in our tests, it missed measured formation enthalpies by 0.08 eV per atom and volumes by 2% on average. Its competing phases and elements may have used any of our builds. Put on one zero, their energies agreed within 0.13 meV per atom in nine of ten, but about one magnetic run in fifty ended in another state."}, "notes": ["A learned potential took the relaxation's first steps, and DFT finished it. No distortion of lower symmetry was looked for, except any that an order of spins or orbitals brings, so the crystal may be unstable against one.", "The hull is built from a list of measured and predicted phases of these elements, in the same method. Most of those were relaxed by a learned potential and then loosely by DFT, which in a few left the potential's cell as it was.", "In our tests the cohesive energies of 22 transition metals missed by 0.4 eV per atom on average, and a compound carries its elements' errors in proportion.", "The states at the Fermi level are averaged over about 0.1 eV.", "A label such as Sc1 counts that element's sites, in the structure's order.", "The formation energy is relative to hcp Sc (ferromagnetic in r²SCAN, unlike the real metal; the moments lower that metal by about 40 meV per Sc atom), ferromagnetic bcc Fe and hcp Zn.", "Our list of phases has no other structure of this formula, so none was compared.", "r²SCAN puts the magnetic metals Cr, Fe and Co too low in energy beside many of their compounds, so one that has been made can seem unstable, most of all where that element is among its competing phases. In our tests, the formation energies of CoSb, Co₂P, Zr₂Co, HfCo₂, FeGe, FeSi and Cr₃Si lay about 0.1 to 0.2 eV per atom above measured ones, but those of Pt's alloys with Cr or Fe (CrPt₃, FePt, FePt₃ and Fe₃Pt) lay about as far below.", "r²SCAN can give a metal moments that are too large, or that the real one lacks, and can choose the wrong order."], "structure": {"cell": {"a": 3.3, "c": 16.634}, "sites": [["Sc", "1a", 0, 0, 0], ["Sc", "2g", 0, 0, 0.202], ["Sc", "2g", 0, 0, 0.4075], ["Fe", "1d", 0.5, 0.5, 0.5], ["Zn", "2h", 0.5, 0.5, 0.1007], ["Zn", "2h", 0.5, 0.5, 0.3041]], "relaxed_in": "r²SCAN", "before_relaxation": {"source": "a calculated one from the Alexandria database", "space_group": "P4/mmm", "cell": {"a": 3.269, "c": 16.875}, "sites": [["Sc", "1a", 0, 0, 0], ["Sc", "2g", 0, 0, 0.2035], ["Sc", "2g", 0, 0, 0.4131], ["Fe", "1d", 0.5, 0.5, 0.5], ["Zn", "2h", 0.5, 0.5, 0.1013], ["Zn", "2h", 0.5, 0.5, 0.3071]]}}, "values": {"formation_energy_eV_per_atom": -0.313, "energy_above_hull_meV_per_atom": 41, "cohesive_energy_eV_per_atom": 3.38, "band_gap_eV": 0.0, "states_at_fermi_level_per_eV_per_atom": 0.84, "unenhanced_sommerfeld_coefficient_mJ_per_K2_per_mol_of_atoms": 1.97, "density_g_per_cm3": 4.97, "volume_Å3_per_atom": 18.12, "magnetic_order": "antiferromagnetic", "kind_of_order_is_decided_in_this_method": true, "net_moment_μB_per_formula_unit": 0.0, "dimensions_of_bonding": 3, "is_polar": false, "nearest_neighbours_Å": {"Sc–Fe": 2.8, "Sc–Zn": 2.87}, "neighbours": {"Sc1": "8 Zn at 2.87 Å and 6 Sc (4 at 3.30 and 2 at 3.36 Å)", "Sc2": "8 Zn (4 at 2.88 and 4 at 2.89 Å) and 6 Sc (4 at 3.30, 1 at 3.36 and 1 at 3.42 Å)", "Sc3": "4 Fe at 2.80 Å, 4 Zn at 2.90 Å and 6 Sc (1 at 3.08, 4 at 3.30 and 1 at 3.42 Å)", "Fe": "8 Sc at 2.80 Å and 2 Zn at 3.26 Å", "Zn1": "8 Sc (4 at 2.87 and 4 at 2.88 Å) and 6 Zn (4 at 3.30, 1 at 3.35 and 1 at 3.38 Å)", "Zn2": "8 Sc (4 at 2.89 and 4 at 2.90 Å), 1 Fe at 3.26 Å and 5 Zn (4 at 3.30 and 1 at 3.38 Å)"}, "shortest_distances_of_other_pairs_Å": {"Fe–Fe": 3.3}, "lowest_mixture_of_other_formulas": [{"formula": "ScZn", "space_group": "Pm-3m", "share_of_atoms": 0.7, "formation_energy_eV_per_atom": -0.407, "structure_is_from": "the Materials Project"}, {"formula": "ScFe2", "space_group": "Fd-3m", "share_of_atoms": 0.15, "formation_energy_eV_per_atom": -0.164, "structure_is_from": "the Materials Project"}, {"formula": "Sc2Zn", "space_group": "Pnma", "share_of_atoms": 0.15, "formation_energy_eV_per_atom": -0.295, "structure_is_from": "OQMD"}], "energy_above_that_mixture_meV_per_atom": 41}, "run_times": {"relaxation_and_ground_state": ["The learned potential PET-OMat, first guess at the structure, which DFT may not use (10 atoms): 8 s on 4 vCPUs (AMD EPYC).", "r²SCAN single point, 2 runs (10 atoms, spin-polarised): 20 s (50 k-points) and 58 s (288 k-points, light settings) on 4 vCPUs.", "r²SCAN relaxation, 3 runs: from 11 s (10 atoms, 256 k-points, 5 steps) to 46 s (20 atoms, 242 k-points, spin-polarised, 4 steps) on 16 vCPUs (AMD EPYC), summing to 78 s.", "r²SCAN single point, 4 runs (10 atoms): from 11 s (288 k-points, light settings) to 28 s (432 k-points, spin-polarised, light settings) on 4 vCPUs (AMD EPYC), summing to 77 s.", "r²SCAN single point, 11 runs (spin-polarised): from 9 s (10 atoms, 576 k-points, light settings) to 74 s (40 atoms, 72 k-points, light settings) on 16 vCPUs (AMD EPYC), summing to 5.5 min.", "r²SCAN single point with band energies (20 atoms, 242 k-points, bands at 108 k-points, spin-polarised): 39 s on 16 vCPUs (AMD EPYC).", "Together these used 2.2 vCPU-hours."]}}